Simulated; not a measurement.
{"material": "PbTiO₃/KTa₀.₇₅Nb₀.₂₅O₃ on SrTiO₃(001)", "family": "junctions of perovskite oxides", "design": {"substrate": "SrTiO3", "face": "001", "first": "PbTiO3", "second": "KTa0.75Nb0.25O3"}, "junction": "PbTiO₃/KTa₀.₇₅Nb₀.₂₅O₃ on SrTiO₃(001)", "structure": "perovskite", "substrate": "SrTiO₃", "face": "(001)", "method": {"program": "dft", "version": "0.2.0 for most permittivities and relaxations of superlattices", "settings": "PAW at 520 eV. Each layer is relaxed in r²SCAN as a strained bulk crystal. Its band edges are those of a dielectric-dependent hybrid, which is PBE0 with its share of exact exchange set once to the inverse of the layer's electronic permittivity in r²SCAN. r²SCAN adds the shifts from a finer k-mesh and from spin–orbit coupling. The potentials at the atoms of an r²SCAN superlattice line up the two layers, whose middles are held while the interfaces relax, and the barriers are the mean of its two interfaces'."}, "check_against_measurements": {"summary": "The barrier for holes was compared with five measured junctions (Schafranek et al., 2011; Treske et al., 2015; Baniecki et al., 2017; Kim et al., 2019; Hoffmann et al., 2026), which are too few for a verdict. Two of the five are photoemission values that their authors think 0.3 and 0.4 eV too small, and two more junctions were left out since laboratories disagree. Its mean error was 0.58 eV in a value, more than the measured values' mean size of 0.34 eV, and 0.43 eV in a change between two junctions, which beats predicting no change (0.73 eV) only through one of the five. Two barriers calculated as 1.1 eV were measured as 0.16 and 0.30 eV, and one calculated as −0.54 eV as 0.15 eV. HSE06, which hadn't been chosen beforehand, did better on the same five, with 0.37 eV in a value and 0.16 eV in a change. The barrier for electrons did worse than predicting no change, with a mean error of 1.2 eV on six junctions, whose values were derived from valence offsets and gaps, or from tunnelling fits that their authors call underestimates (Kim et al., 2017 and 2019; Cho et al., 2021). Alloys and the gaps are unchecked.", "properties": {"barrier for holes": {"bar": "missed, with too few cases, an error in a change of 0.43 eV, against a bar of 0.35 and 0.73 for predicting no change, and an error in a value of 0.58 eV, against a bar of 0.17", "least_change_taken_as_resolved": "0.75 eV"}}, "failed": {"barrier for electrons": "an error in a change of 0.83 eV, against a bar of 0.13 and 0.27 for predicting no change"}}, "warnings": "An alloy is one small ordered cell, the interfaces are undoped, and the atoms don't vibrate. Whether a layer could be grown, or would relax its strain, separate or take another structure, is untested. Each bulk layer keeps a centre of inversion, so a ferroelectric is calculated unpolarised. The superlattice's free planes can polarise. In five junctions with a titanate, barring their moves in the plane changed the r²SCAN line-up by up to 0.05 eV. Relaxed in the DFT code's r²SCAN, eleven alloys' lattice constants lay from 0.1% below to 0.8% above the interpolated ones, so an alloy's strains can be out by that much. Two B cations in equal amounts are in rock-salt order, whose gap may be far from a random alloy's. The layers share an AO plane at one interface and a BO₂ plane at the other, and the barriers are the mean of the two. Those planes leave no charge even where the cations' valences differ, so any electron gas is left out.", "definitions": "The barrier for electrons is the second layer's conduction edge less the first's, and that for holes is the first's valence edge less the second's. Of the four methods, the last is the result, and the only one that the check against measurements speaks of. The substrate only sets the lattice in the plane. Strain is positive under tension, against a lattice that in an alloy is interpolated linearly between calculated ones.", "barriers_from_the_first_layer_into_the_second_eV": {"r²SCAN": {"electrons": -0.165, "holes": 0.739}, "HSE06": {"electrons": -0.364, "holes": 1.051}, "dielectric-dependent hybrid": {"electrons": -0.101, "holes": 1.264}, "that hybrid with spin–orbit coupling": {"electrons": -0.116, "holes": 1.257}}, "calculated_alignment": "staggered (type II)", "layers": [{"material": "PbTiO₃", "is_an_ordered_model_of_an_alloy": false, "strains_along_the_cell_vectors_in_the_plane_percent": [-0.72, -0.72], "principal_strains_in_the_plane_percent": [-0.72, -0.72], "strain_along_the_growth_percent": 0.75, "mean_bonds_A": {"Ti–O": 1.966}, "mean_B_O_B_angles_degrees": {"in the plane": 171.3, "across the plane": 179.8}, "electronic_permittivity_r2scan": 7.59, "share_of_exact_exchange": 0.132, "orbitals_of_the_edges_r2scan": {"valence": {"O 2p": 0.729, "Pb 6s": 0.269}, "conduction": {"Ti 3d": 0.999}}, "gap_eV": {"r²SCAN": 1.809, "HSE06": 2.621, "dielectric-dependent hybrid": 2.442, "that hybrid with spin–orbit coupling": 2.41}, "structure_before_relaxing_A": {"symbols": ["O", "O", "O", "O", "O", "O", "O", "O", "O", "O", "O", "O", "Ti", "Ti", "Ti", "Ti", "Pb", "Pb", "Pb", "Pb"], "cell": [[5.524, 0.0, 0.0], [0.0, 5.524, 0.0], [0.0, 0.0, 7.903139]], "positions": [[1.2429, 1.5191, -0.197571], [4.0049, 1.2429, 0.197571], [1.5191, 4.2811, -0.197571], [4.2811, 4.0049, 0.197571], [0.276211, 0.0, 1.975785], [2.485789, 2.762, 1.975785], [1.5191, 1.2429, 4.14914], [4.2811, 1.5191, 3.753999], [1.2429, 4.0049, 4.14914], [4.0049, 4.2811, 3.753999], [-0.276211, 0.0, 5.927354], [3.038211, 2.762, 5.927354], [0.0, 0.0, 0.0], [2.762, 2.762, 0.0], [0.0, 0.0, 3.951569], [2.762, 2.762, 3.951569], [2.762, 0.0, 1.975785], [0.0, 2.762, 1.975785], [2.762, 0.0, 5.927354], [0.0, 2.762, 5.927354]]}, "structure_after_relaxing_A": {"symbols": ["O", "O", "O", "O", "O", "O", "O", "O", "O", "O", "O", "O", "Ti", "Ti", "Ti", "Ti", "Pb", "Pb", "Pb", "Pb"], "cell": [[5.524, 0.0, 0.0], [0.0, 5.524, 0.0], [0.0, -0.000672, 7.927784]], "positions": [[1.275947, 1.485381, 7.925175], [4.037947, 1.275946, 0.002609], [1.486053, 4.247381, 7.925175], [4.248053, 4.037946, 0.002609], [0.004009, -0.000168, 1.981946], [2.757991, 2.761832, 1.981946], [1.486053, 1.27561, 3.966501], [4.248053, 1.485717, 3.961283], [1.275947, 4.03761, 3.966501], [4.037947, 4.247717, 3.961283], [5.519991, -0.000504, 5.945838], [2.766009, 2.761496, 5.945838], [-0.0, -0.0, -0.0], [2.762, 2.762, -0.0], [0.0, -0.000336, 3.963892], [2.762, 2.761664, 3.963892], [2.761705, -0.000168, 1.981946], [0.000295, 2.761832, 1.981946], [2.762295, -0.000504, 5.945838], [-0.000295, 2.761496, 5.945838]]}}, {"material": "KTa₀.₇₅Nb₀.₂₅O₃", "is_an_ordered_model_of_an_alloy": true, "strains_along_the_cell_vectors_in_the_plane_percent": [-2.14, -2.14], "principal_strains_in_the_plane_percent": [-2.14, -2.14], "strain_along_the_growth_percent": 0.83, "mean_bonds_A": {"Ta–O": 1.972, "Nb–O": 1.974}, "mean_B_O_B_angles_degrees": {"in the plane": 180.0, "across the plane": 180.0}, "electronic_permittivity_r2scan": 5.04, "share_of_exact_exchange": 0.198, "orbitals_of_the_edges_r2scan": {"valence": {"O 2p": 0.999}, "conduction": {"Ta 5d": 0.446, "Nb 4d": 0.549}}, "gap_eV": {"r²SCAN": 2.383, "HSE06": 3.308, "dielectric-dependent hybrid": 3.605, "that hybrid with spin–orbit coupling": 3.551}, "structure_before_relaxing_A": {"symbols": ["O", "O", "O", "O", "O", "O", "O", "O", "O", "O", "O", "O", "Ta", "Ta", "Ta", "Nb", "K", "K", "K", "K"], "cell": [[5.524, 0.0, 0.0], [0.0, 5.524, 0.0], [0.0, 0.0, 8.087463]], "positions": [[1.2429, 1.5191, -0.202193], [4.0049, 1.2429, 0.202193], [1.5191, 4.2811, -0.202193], [4.2811, 4.0049, 0.202193], [0.276192, 0.0, 2.021866], [2.485808, 2.762, 2.021866], [1.2429, 1.5191, 4.245924], [4.0049, 1.2429, 3.841539], [1.5191, 4.2811, 4.245924], [4.2811, 4.0049, 3.841539], [-0.276192, 0.0, 6.065597], [3.038192, 2.762, 6.065597], [0.0, 0.0, 0.0], [2.762, 2.762, 0.0], [0.0, 0.0, 4.043731], [2.762, 2.762, 4.043731], [2.762, 0.0, 2.021866], [0.0, 2.762, 2.021866], [2.762, 0.0, 6.065597], [0.0, 2.762, 6.065597]]}, "structure_after_relaxing_A": {"symbols": ["O", "O", "O", "O", "O", "O", "O", "O", "O", "O", "O", "O", "Ta", "Ta", "Ta", "Nb", "K", "K", "K", "K"], "cell": [[5.524, 0.0, 0.0], [0.0, 5.524, 0.0], [-4.2e-05, 4.8e-05, 8.049216]], "positions": [[1.380094, 1.380867, 8.049212], [4.143179, 1.380135, 1e-05], [1.380778, 4.143913, 8.049207], [4.143863, 4.143181, 5e-06], [3.1e-05, 4e-05, 2.013928], [2.762002, 2.762032, 2.008677], [1.380877, 1.381734, 4.024612], [4.142267, 1.380922, 4.024595], [1.381691, 4.143126, 4.024621], [4.143081, 4.142313, 4.024604], [5.523926, 7e-06, 6.035288], [2.761956, 2.762016, 6.04054], [0.0, -0.0, -0.0], [2.762, 2.762, -0.0], [-2.1e-05, 2.4e-05, 4.024608], [2.761979, 2.762024, 4.024608], [2.762012, 1.3e-05, 2.014797], [9e-06, 2.762027, 2.014794], [2.761946, 3.5e-05, 6.03442], [-5.1e-05, 2.762021, 6.034422]]}}], "superlattice": {"thicknesses_A": {"KTa₀.₇₅Nb₀.₂₅O₃": 22.1, "PbTiO₃": 25.8}, "atoms_held": [1, 3, 6, 8, 11, 14, 17, 20, 23, 26, 29, 31, 34, 36, 39, 42, 45, 48, 51, 53, 56, 59, 63, 66, 70, 73, 76, 79, 82, 85, 89, 92, 95, 98, 102, 105, 108, 111, 115, 118], "structure_before_relaxing_A": {"symbols": ["O", "O", "O", "O", "O", "O", "O", "O", "O", "O", "O", "O", "O", "O", "O", "O", "O", "O", "O", "O", "O", "O", "O", "O", "O", "O", "O", "O", "O", "O", "O", "O", "O", "Ta", "Ta", "Ta", "Ta", "Ta", "Ta", "Ta", "Ta", "Nb", "Nb", "Nb", "K", "K", "K", "K", "K", "K", "K", "K", "K", "K", "K", "O", "O", "O", "O", "O", "O", "O", "O", "O", "O", "O", "O", "O", "O", "O", "O", "O", "O", "O", "O", "O", "O", "O", "O", "O", "O", "O", "O", "O", "O", "O", "O", "O", "O", "O", "O", "O", "O", "O", "Ti", "Ti", "Ti", "Ti", "Ti", "Ti", "Ti", "Ti", "Ti", "Ti", "Ti", "Ti", "Ti", "Pb", "Pb", "Pb", "Pb", "Pb", "Pb", "Pb", "Pb", "Pb", "Pb", "Pb", "Pb", "Pb"], "cell": [[5.524, 0.0, 0.0], [0.0, 5.524, 0.0], [-0.000115, -0.002052, 47.900642]], "positions": [[1.380136, 1.380819, -4e-06], [1.380094, 1.380867, 8.049212], [1.380052, 1.380915, 16.098428], [4.143137, 1.380183, 8.049226], [4.143095, 1.380231, 16.098442], [1.380705, 4.141813, 47.900633], [1.380778, 4.143913, 8.049207], [1.380736, 4.143961, 16.098423], [4.143821, 4.143229, 8.049221], [4.143779, 4.143277, 16.098437], [3.1e-05, 4e-05, 2.013928], [-1.1e-05, 8.8e-05, 10.063144], [5.523947, 0.000136, 18.11236], [2.762002, 2.762032, 2.008677], [2.76196, 2.76208, 10.057893], [2.761918, 2.762128, 18.107109], [1.380877, 1.381734, 4.024612], [1.380835, 1.381782, 12.073828], [1.380793, 1.38183, 20.123044], [4.142267, 1.380922, 4.024595], [4.142225, 1.38097, 12.073811], [4.142183, 1.381018, 20.123027], [1.381691, 4.143126, 4.024621], [1.381649, 4.143174, 12.073837], [1.381607, 4.143222, 20.123053], [4.143081, 4.142313, 4.024604], [4.143039, 4.142361, 12.07382], [4.142997, 4.142409, 20.123036], [5.523926, 7e-06, 6.035288], [5.523884, 5.5e-05, 14.084504], [2.761956, 2.762016, 6.04054], [2.761914, 2.762064, 14.089756], [2.761872, 2.762112, 22.138972], [0.0, 0.0, -0.0], [5.523958, 4.8e-05, 8.049216], [5.523916, 9.6e-05, 16.098432], [2.761958, 2.762048, 8.049216], [2.761916, 2.762096, 16.098432], [5.523979, 2.4e-05, 4.024608], [5.523937, 7.2e-05, 12.073824], [5.523895, 0.00012, 20.12304], [2.761979, 2.762024, 4.024608], [2.761937, 2.762072, 12.073824], [2.761895, 2.76212, 20.12304], [2.762012, 1.3e-05, 2.014797], [2.76197, 6.1e-05, 10.064013], [2.761928, 0.000109, 18.113229], [9e-06, 2.762027, 2.014794], [5.523967, 2.762075, 10.06401], [5.523925, 2.762123, 18.113226], [2.761946, 3.5e-05, 6.03442], [2.761904, 8.3e-05, 14.083636], [5.523949, 2.762021, 6.034422], [5.523907, 2.762069, 14.083638], [5.523865, 2.762117, 22.132854], [1.275832, 1.486017, 24.114681], [1.275832, 1.485345, 32.042465], [1.275832, 1.484673, 39.970249], [4.037832, 1.27591, 24.119899], [4.037832, 1.275238, 32.047683], [4.037832, 1.274566, 39.975467], [4.037947, 1.275946, 0.002609], [1.485938, 4.248017, 24.114681], [1.485938, 4.247345, 32.042465], [1.485938, 4.246673, 39.970249], [4.247937, 4.03791, 24.119899], [4.247937, 4.037238, 32.047683], [4.247937, 4.036566, 39.975467], [4.248053, 4.037946, 0.002609], [0.003894, -0.000204, 26.099236], [0.003894, -0.000876, 34.02702], [0.003894, -0.001548, 41.954804], [2.757876, 2.761796, 26.099236], [2.757875, 2.761124, 34.02702], [2.757876, 2.760452, 41.954804], [1.485938, 1.275574, 28.083791], [1.485938, 1.274902, 36.011575], [1.485938, 1.27423, 43.939359], [4.247937, 1.485681, 28.078573], [4.247937, 1.485009, 36.006357], [4.247937, 1.484337, 43.934141], [1.275832, 4.037574, 28.083791], [1.275832, 4.036902, 36.011575], [1.275832, 4.03623, 43.939359], [4.037832, 4.247681, 28.078573], [4.037832, 4.247009, 36.006357], [4.037832, 4.246337, 43.934141], [5.519875, 0.000132, 22.135344], [5.519876, -0.00054, 30.063128], [5.519875, -0.001212, 37.990912], [5.519875, -0.001884, 45.918696], [2.765893, 2.76146, 30.063128], [2.765893, 2.760788, 37.990912], [2.765893, 2.760116, 45.918696], [5.523885, -3.6e-05, 24.11729], [5.523885, -0.000708, 32.045074], [5.523884, -0.00138, 39.972858], [2.761884, 2.761964, 24.11729], [2.761884, 2.761292, 32.045074], [2.761884, 2.76062, 39.972858], [2.762, 2.762, 0.0], [5.523884, -0.000372, 28.081182], [5.523884, -0.001044, 36.008966], [5.523884, -0.001716, 43.93675], [2.761884, 2.761628, 28.081182], [2.761884, 2.760956, 36.008966], [2.761884, 2.760284, 43.93675], [2.761589, -0.000204, 26.099236], [2.76159, -0.000876, 34.02702], [2.76159, -0.001548, 41.954804], [0.00018, 2.761796, 26.099236], [0.00018, 2.761124, 34.02702], [0.00018, 2.760452, 41.954804], [2.76218, 0.000132, 22.135344], [2.762179, -0.00054, 30.063128], [2.76218, -0.001212, 37.990912], [2.76218, -0.001884, 45.918696], [5.52359, 2.76146, 30.063128], [5.52359, 2.760788, 37.990912], [5.52359, 2.760116, 45.918696]]}, "structure_after_relaxing_A": {"symbols": ["O", "O", "O", "O", "O", "O", "O", "O", "O", "O", "O", "O", "O", "O", "O", "O", "O", "O", "O", "O", "O", "O", "O", "O", "O", "O", "O", "O", "O", "O", "O", "O", "O", "Ta", "Ta", "Ta", "Ta", "Ta", "Ta", "Ta", "Ta", "Nb", "Nb", "Nb", "K", "K", "K", "K", "K", "K", "K", "K", "K", "K", "K", "O", "O", "O", "O", "O", "O", "O", "O", "O", "O", "O", "O", "O", "O", "O", "O", "O", "O", "O", "O", "O", "O", "O", "O", "O", "O", "O", "O", "O", "O", "O", "O", "O", "O", "O", "O", "O", "O", "O", "Ti", "Ti", "Ti", "Ti", "Ti", "Ti", "Ti", "Ti", "Ti", "Ti", "Ti", "Ti", "Ti", "Pb", "Pb", "Pb", "Pb", "Pb", "Pb", "Pb", "Pb", "Pb", "Pb", "Pb", "Pb", "Pb"], "cell": [[5.524, 0.0, 0.0], [0.0, 5.524, 0.0], [-0.000115, -0.002052, 47.900642]], "positions": [[1.383237, 1.398211, 47.872928], [1.380094, 1.380867, 8.049212], [1.3781, 1.382636, 16.096335], [4.143137, 1.380183, 8.049226], [4.141683, 1.377846, 16.096784], [1.40273, 4.139737, 47.873626], [1.380778, 4.143913, 8.049207], [1.382863, 4.145893, 16.096386], [4.143821, 4.143229, 8.049221], [4.146492, 4.141054, 16.096865], [0.000415, -3.5e-05, 2.025295], [-1.1e-05, 8.8e-05, 10.063144], [5.524983, -0.000142, 18.109699], [2.762074, 2.762565, 2.015409], [2.76196, 2.76208, 10.057893], [2.762273, 2.761555, 18.103849], [1.381184, 1.380119, 4.026709], [1.380835, 1.381782, 12.073828], [1.386533, 1.376221, 20.122639], [4.144288, 1.381458, 4.026565], [4.142225, 1.38097, 12.073811], [4.141468, 1.378249, 20.121624], [1.378395, 4.142454, 4.027058], [1.381649, 4.143174, 12.073837], [1.384629, 4.145034, 20.122108], [4.141907, 4.145742, 4.026978], [4.143039, 4.142361, 12.07382], [4.139403, 4.146797, 20.121122], [5.523836, 0.000303, 6.037611], [5.523884, 5.5e-05, 14.084504], [2.761775, 2.762071, 6.04124], [2.761914, 2.762064, 14.089756], [2.763235, 2.761706, 22.119794], [0.001503, 0.003047, 0.052416], [5.523958, 4.8e-05, 8.049216], [5.524178, -0.000104, 16.098432], [2.761958, 2.762048, 8.049216], [2.762172, 2.761872, 16.102843], [5.524518, 0.000833, 4.047835], [5.523937, 7.2e-05, 12.073824], [5.525073, -0.000528, 20.123256], [2.762386, 2.762899, 4.019425], [2.761937, 2.762072, 12.073824], [2.763375, 2.761573, 20.131277], [2.76212, 0.001476, 1.998753], [2.76197, 6.1e-05, 10.064013], [2.762505, -0.000368, 18.110042], [-0.001307, 2.763027, 1.998745], [5.523967, 2.762075, 10.06401], [5.524992, 2.761652, 18.111386], [2.76247, 0.000403, 6.036488], [2.761904, 8.3e-05, 14.083636], [5.524102, 2.762485, 6.036474], [5.523907, 2.762069, 14.083638], [5.525287, 2.761618, 22.192009], [1.388236, 1.372845, 24.133777], [1.275832, 1.485345, 32.042465], [1.268381, 1.487959, 39.967141], [4.109843, 1.347056, 24.129888], [4.037832, 1.275238, 32.047683], [4.036447, 1.266924, 39.971731], [4.123164, 1.379458, -0.026803], [1.414675, 4.176111, 24.130256], [1.485938, 4.247345, 32.042465], [1.489516, 4.25622, 39.966963], [4.136465, 4.148767, 24.1331], [4.247937, 4.037238, 32.047683], [4.257643, 4.034876, 39.971567], [4.145641, 4.120477, -0.026096], [-0.001651, -0.001247, 26.104775], [0.003894, -0.000876, 34.02702], [0.003458, -0.001952, 41.954141], [2.761671, 2.761796, 26.104678], [2.757875, 2.761124, 34.02702], [2.758953, 2.760166, 41.935115], [1.482454, 1.278696, 28.085328], [1.485938, 1.274902, 36.011575], [1.48499, 1.268364, 43.932474], [4.248537, 1.486356, 28.078166], [4.247937, 1.485009, 36.006357], [4.251681, 1.48024, 43.929707], [1.275223, 4.036527, 28.079325], [1.275832, 4.036902, 36.011575], [1.271381, 4.035805, 43.932215], [4.040748, 4.243917, 28.085378], [4.037832, 4.247009, 36.006357], [4.040391, 4.248603, 43.929512], [5.52443, -0.000806, 22.11703], [5.520926, 0.000186, 30.063743], [5.519875, -0.001212, 37.990912], [5.524382, -0.004339, 45.917409], [2.763791, 2.761947, 30.063211], [2.765893, 2.760788, 37.990912], [2.76444, 2.75684, 45.888817], [5.523835, -0.000832, 24.125653], [5.523885, -0.000708, 32.045074], [5.523775, -0.002106, 39.951538], [2.761782, 2.761302, 24.132846], [2.761884, 2.761292, 32.045074], [2.761621, 2.760287, 39.996271], [2.763851, 2.766637, 0.10866], [5.523164, -0.00076, 28.083091], [5.523884, -0.001044, 36.008966], [5.525783, 0.003297, 43.893006], [2.761577, 2.761323, 28.086657], [2.761884, 2.760956, 36.008966], [2.763368, 2.766691, 43.988883], [2.762201, -0.00034, 26.113159], [2.76159, -0.000876, 34.02702], [2.763506, 0.00146, 41.941597], [-0.000343, 2.761755, 26.097803], [0.00018, 2.761124, 34.02702], [0.002186, 2.76225, 41.941616], [2.762192, -0.000414, 22.347668], [2.761802, -0.000337, 30.072126], [2.76218, -0.001212, 37.990912], [2.762922, 0.008634, 45.882047], [5.523302, 2.761576, 30.06443], [5.52359, 2.760788, 37.990912], [5.525475, 2.766683, 45.882051]]}}, "run_times": ["r²SCAN relaxation of a strained layer in the DFT code, 4 runs (20 atoms): 35 to 89 s each on 16 vCPUs (AMD EPYC, Intel Xeon).", "r²SCAN bands and permittivity of a strained layer in the DFT code (20 atoms): 157 s on 16 vCPUs (Intel Xeon).", "r²SCAN, HSE06, dielectric-dependent hybrid and spin–orbit levels of a strained layer in the DFT code, 2 runs (20 atoms): 100 to 142 s each on 16 vCPUs (AMD EPYC).", "r²SCAN bands and permittivity of a strained layer in the DFT code (20 atoms): 304 s on 16 vCPUs (AMD EPYC).", "r²SCAN relaxation of the superlattice (120 atoms): 186 s on 16 vCPUs (AMD EPYC)."]}